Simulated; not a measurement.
{"fragment": "BHOC(CH3)(CHC(CH3)(O))", "formula": "BC5H8O2", "face": "Rh(100)", "about": "Part of a network of reactions for the thermal atomic layer deposition of Rh on itself. The slab was cut from the crystal at rev-vdW-DF2's lattice (a = 3.811 Å), and is 7.6 Å thick, with its lowest 60% of atoms held. In rev-vdW-DF2 its surface energy is 14% above that of the lowest face that was tried, (111). In rev-vdW-DF2's tests of this slab with Cl, CO and an adatom, a finer k-mesh than the energies' moved an energy of adsorption by up to 0.01 eV (0.6%), a wider cell (where the site was the same) by 0.007 eV (0.4%), and more held layers by 0.02 eV (1.1%), where the percentages are of those energies' mean size.", "method": "Plane-wave PAW DFT. rev-vdW-DF2 made the structures and vibrations, from starts that learned potentials proposed, and r²SCAN+rVV10, optB88-vdW and RPBE are single points on those structures. optB88-vdW is close kin to rev-vdW-DF2, so their agreement shows little, and RPBE has no dispersion, so it binds large fragments too weakly. A star marks what is adsorbed. Each fragment is alone in its cell on a clean face, where a film that grows is crowded and rough. Energies are electronic, with no zero-point energy unless they say so. The slab is Rh80, with its lowest 48 atoms held, in a cell of 1.16 nm² by 25 Å, with a dipole correction. Its k-mesh is 2×2 shifted for structures and 3×3 for energies, which are extrapolated from a Gaussian smearing of 0.2 eV. Each energy had a search for lower electronic states. rev-vdW-DF2's also tested for a magnet, and the other methods have spin only where it found one. Free molecules and solids were relaxed in rev-vdW-DF2 too, in cells and meshes of their own, and each method has one cutoff for them and the slab. Atoms count as bonded within 1.22 times the sum of their covalent radii plus 0.1 Å, and hollows of different stacking aren't told apart. Wavenumbers are with the slab held still, so by the reduced mass the stretch of a bond to one of its atoms is too low, by up to about half where that atom is much the lighter.", "search": "The learned potential PET-MAD relaxed 112 starts, which were made by docking it at random sites. It then tried 96 changes to the lowest. Another learned potential relaxed 144 more starts. DFT relaxed 7 of the proposed structures.", "known_errors": ["Against 9 binding energies of H, O and small molecules on Ru, Rh and Ir, derived from measurements, the mean absolute error was 0.33 eV (29% of the mean size) in rev-vdW-DF2, 0.49 (43%) in r²SCAN+rVV10, 0.33 (29%) in optB88-vdW and 0.29 (25%) in RPBE. In rev-vdW-DF2, all of them were too strong. RPBE's error is mostly that of NH₃ and two alkanes, which it binds too weakly or not at all. In rev-vdW-DF2, 7 differences between them of over 0.2 eV (0.61 on average) were 25% off, and 100% had the right sign. So rev-vdW-DF2 missed our pass mark (0.2 eV and 25%, with differences under 50% off and 85% right in sign). Trends between faces are barely tested. No measured case had a halogen, a precursor or a large ligand, or was on Mo or a compound.", "A random 75 early fragments were searched again, about three times as hard and from another seed. In rev-vdW-DF2 that found a state over 0.1 eV lower (3% of a mean formation energy) in 6 of them, by at most 0.8 eV. The larger ones among them had had about 50 to 65 starts on PET-MAD, where later ones have 112."], "first_starts_that_became_something_else_on_PET-MAD": {"BOC(CH3)(CHC(CH3)(O))* + H*": 95, "cyclo[BHC(CH3)(O)CHC(CH3)O]*": 3, "cyclo[BC(CH3)(CHC(CH3)(O))O]* + H*": 2, "cyclo[BHOC(CH3)CC(CH3)O]* + H*": 1, "others": 1}, "formation_energy_eV": {"reaction": "BH3(g) + 2 H2O(g) + 5 CH4(g) → BHOC(CH3)(CHC(CH3)(O))* + 9.5 H2(g)", "rev-vdW-DF2": 1.52, "r²SCAN+rVV10": 1.64, "optB88-vdW": 1.65, "RPBE": 4.55, "range": "3.03 eV, 129% of their mean size (0.13 eV without RPBE)", "signs": "agree"}, "in_rev-vdW-DF2": {"bonded": "B to 4 Rh; H to 2 Rh; C to 1 Rh (×3); O to 2 Rh", "bonds_to_the_slab_Å": {"B1–Rh(s)": [2.18, 2.22, 2.22, 2.25], "H2–Rh(s)": [1.8, 1.86], "C4–Rh(s)": [2.16], "C9–Rh(s)": [2.23], "C11–Rh(s)": [2.2], "O16–Rh(s)": [2.1, 2.24]}, "own_bonds_Å": {"B1–O3": 1.39, "O3–C4": 1.46, "C4–C5": 1.52, "C4–C9": 1.51, "C9–C11": 1.46, "C11–C12": 1.51, "C11–O16": 1.35}, "bader_charge_e": -0.42, "bader_charges_e": {"B1": 1.0, "O3": -1.24, "C4": 0.34, "C5": 0.03, "C9": -0.11, "C11": 0.53, "C12": 0.02, "O16": -0.99}, "work_function_eV": {"clean": 5.37, "with_it": 4.8}, "d_band_centre_of_the_bonded_atoms_when_clean_eV": -1.69, "largest_move_of_a_slab_atom_Å": 0.19, "wavenumbers_cm-1": "98 117 134 167 191 222 229 253 271 284 305 318 363 402 439 449 481 552 575 614 698 727 805 839 899 973 975 981 1033 1093 1137 1167 1222 1284 1341 1342 1349 1390 1403 1410 1420 2848 2903 2934 2983 3006 3014 3035", "poses_and_their_eV_above_it_on_the_structures_mesh": [["B to 4 Rh; H to 2 Rh; C to 1 Rh (×3); O to 2 Rh", 0.0], ["B to 2 Rh; H to 1 Rh; C to 1 Rh (×3); O to 2 Rh", 0.12]], "structure_Å": "B1 0.00 0.00 1.19; H2 0.03 1.53 1.30; O3 0.00 -0.63 2.44; C4 -0.52 -1.95 2.07; C5 -1.69 -2.26 2.98; H6 -1.34 -2.25 4.03; H7 -2.11 -3.25 2.76; H8 -2.48 -1.51 2.88; C9 0.52 -3.05 2.04; H10 0.19 -3.93 2.61; C11 1.97 -2.90 2.01; C12 2.84 -3.75 2.89; H13 3.85 -3.88 2.44; H14 2.98 -3.23 3.86; H15 2.41 -4.74 3.07; O16 2.51 -1.71 1.65; Rh(s) -1.29 -1.40 0.14; Rh(s) -1.37 1.35 0.09; Rh(s) 1.37 -1.22 -0.04; Rh(s) 1.34 1.42 0.08; Rh(s) 1.34 -3.95 0.18; Rh(s) 4.06 -1.34 0.07"}, "doubts": ["Some of these results are doubtful; see the notes after them."], "notes_on_the_results": {"doubts": ["In DFT 4 of its 7 starts didn't stay whole, and the lowest of those became BOC(CH3)(CHC(CH3)(O))* + H*, so this minimum may be a high and short-lived one, whose energy is no guide to how strongly the face binds it."]}, "run_times": ["a search for a fragment's poses with the learned potential PET-MAD (96 atoms): 841 s on 16 vCPUs (Intel Xeon).", "relaxations with a learned potential, and not DFT (96 atoms): 28 s on one shared H100.", "rev-vdW-DF2 relaxation of a slab, 8 runs (80 to 96 atoms): 67 to 1,353 s each on 16 vCPUs (AMD EPYC, Intel Xeon).", "rev-vdW-DF2 single point on a slab, with a search for lower electronic states, 3 runs (80 to 96 atoms): 36 to 547 s each on 16 vCPUs (AMD EPYC).", "r²SCAN+rVV10 single point on a slab, with a search for lower electronic states, 2 runs (80 to 96 atoms): 157 to 572 s each on 16 vCPUs (AMD EPYC, Intel Xeon).", "optB88-vdW single point on a slab, with a search for lower electronic states, 2 runs (80 to 96 atoms): 129 to 166 s each on 16 vCPUs (Intel Xeon).", "RPBE single point on a slab, with a search for lower electronic states, 2 runs (80 to 96 atoms): 75 to 153 s each on 16 vCPUs (AMD EPYC, Intel Xeon).", "rev-vdW-DF2 force constants of an adsorbate by finite differences in the DFT code, 3 runs (96 atoms): 844 to 979 s each on 16 vCPUs (AMD EPYC, Intel Xeon)."]}